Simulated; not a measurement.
{"property": "capture of carriers at a defect's level", "host": "monoclinic HfO₂", "formula": "HfO2", "space_group": "P2_1/c", "defect": "Si on a site of Hf next to an interstitial F", "symbol": "Si_Hf–F_i", "level": "(+1/0)", "series": ["Capture at the levels of Si_Hf–F_i in monoclinic HfO₂", "Capture at the (+1/0) level of Si_Hf in monoclinic HfO₂, alone and with a neighbouring defect", "Capture at the (+1/0) level of F_i in monoclinic HfO₂, alone and with a neighbouring defect"], "method": "Every value is calculated by DFT, and not measured, in our plane-wave PAW DFT code. Each is under its method's name: the screened hybrid HSE06; DD-r²SCAN, which is r²SCAN with a share of 1/ε∞ = 0.22 of unscreened exact exchange; the middle-range hybrid HISS; or plain r²SCAN, whose gap is too narrow. The cell has 144 sites, on r²SCAN's lattice, with one mean-value k-point and smooth cutoffs centred on 510 eV (HSE06 and HISS) and 570 eV (DD-r²SCAN and r²SCAN). Each charge's start came from a search of many sites, shapes and spins in r²SCAN and HSE06, on an earlier build. HSE06 relaxed those starts. To find two states that a downhill path joins, one charge's structure is then given the other charge and relaxed. Each method relaxed both states at those spins, and followed each along the line through the minima, with closed shells kept unpolarised. Lower electronic states were searched for at both minima's structures, and not at the other points. The points take a looser SCF tolerance than the default, which moved a test's energy by under 0.2 meV. Where the carrier leaves its orbital on the defect, the difference of the two curves is extended as a straight line. Levels have Kumagai and Oba's correction (Phys. Rev. B 89, 195205), and count from that method's own band edges. The ions beyond the cell are added, as a second vibration that a point charge displaces, to the relaxation energies, Huang–Rhys factors, light, barriers and cross-sections. Cross-sections follow Alkauskas, Yan and Van de Walle (Phys. Rev. B 90, 075202), on each method's anharmonic curves. All take HSE06's electron–phonon coupling with the bands within 26 meV of the edge, uncorrected for the cell's charge, and a point charge's Sommerfeld factor at HSE06's harmonic mean mass. That analysis is by our own code. There is no spin–orbit coupling, dispersion term, vibrational entropy or narrowing of the gap by vibrations.", "lab_check": {"result": "This kind missed most of the marks that were set before it was compared with measurements. Only its levels passed. The figures are HSE06's, mostly for Si, Ge and GaN, and no gate oxide or silicon nitride was checked.", "levels": "Passed in HSE06 and DD-r²SCAN, and missed in the other two. 55 of 57 were found, and missed by 0.13 eV on average (10% of the gap), and by up to 0.67. DD-r²SCAN's missed by 0.13, HISS's by 0.18 and r²SCAN's by 0.28. Differences within a host missed by 0.14 eV, which is 90% of their mean size, though those over 0.2 eV had the right sign in 93% of pairs. The only three in oxides (Ga₂O₃ and ZnO) were all about 0.4 eV too shallow (34 to 71% of their depth). HSE06's gaps of GaN and AlN are 8% too narrow, and the other hybrids' 5 to 16% too wide. Oxides' gaps may be further off.", "relaxation_energies": "Missed. 20 were too large by 0.17 eV on average (53% of the measured mean), as an offset and not a factor, and the other hybrids' were larger still. In GaN about 0.07 eV of that comes from how the measured ones are defined. Changes within a host were good to 28%, and those over 0.1 eV had the right sign in 96% of pairs. Ten phonon energies were 37% too low, largely as they leave out the ions beyond the cell.", "light": "Missed. All 16 energies were too low, by 0.45 eV on average (17%; DD-r²SCAN's missed by 12% and HISS's by 11%) and by up to 1.3 in ZnO, though changes over 0.2 eV within a host all had the right sign. Ten widths in GaN were within 11% on average, but their order was unreliable.", "cross_sections": "Missed badly. 30 of 44 got a value. The 16 that release under three times their relaxation energy were off by a median factor of 10, and by up to 10⁵. The other 14 were off by a median factor of about 6,000, and by up to 10¹⁰ or more, nearly all too low, as were all 7 at attractive centres.", "barriers": "Missed. The cross-sections' own had a value for only 11, which missed by 0.02 eV on average, or as much as their size. Of the 16 classical barriers on the curves, 8 were under 0.1 eV, and the rest were 0.12 to 2.3 eV. So a high barrier or a small cross-section here doesn't show that the real capture is slow."}, "known_error": "A random sample, of 69 levels of 25 defects, was repeated in HSE06 in a cell about twice as large, at one k-point. In gaps over 2 eV the levels moved by 0.3% of the gap on average, the relaxation energies by 1.5% of their mean and the barriers by 5% of theirs. In narrower gaps those were 1.3%, 7% and 27%, the last mostly in a few cases. Cross-sections typically moved under twofold, but at worst by over 10⁵ (in Ge). By the later, fuller set of those repeats, about one in nine distances between the minima, and one in seven Huang–Rhys factors, moved by 10% or more. Searching 26 crossings in all coordinates changed their barriers by about 20% of their mean, and lowered 5 by over 0.1 eV. In a small cell, VASP's HSE06 repeated 172 sums of the two relaxation energies to 0.3% of their mean in the wider gaps, and to 0.5% in the narrower. In one more it ended in another electronic state, and was 55% higher. A barrier that rests on an extended curve is rough. Searching 61 defects again, with three times the random moves, found a lower state at 7 of their 183 stable charges (4%).", "definitions": "Q is the mass-weighted distance along the straight line from the higher charge's minimum (x = 0) to the lower's (x = 1). A charge's relaxation energy is its energy at the other's structure above its own minimum. Its phonon energy is from the cell's curvature along Q about that minimum, and its Huang–Rhys factor counts the phonons in its relaxation. A barrier on the curves is the least classical energy at which the two states meet, with the carrier at its band's edge. Tunnelling or a crossing off the line can make a real activation energy far lower, and a repulsive centre's field adds to it. Marcus's is (released − λ)²/4λ, for the mean relaxation energy λ, where the two are within twofold. A capture is inverted if it releases more than the final charge's relaxation energy. Light's energies are vertical ones, between the level and that band's edge. They're given where they lie in the gap and both charges keep the carrier on the defect, and don't show that it glows. A width is at half height, for a Gaussian. It takes one vibration along the line for all those in the cell, and so is narrower than they would give wherever soft and stiff ones both take part. A cross-section is for direct capture by many phonons alone, into one final structure, and is the coefficient over √(3kT/m), with the density-of-states mass. It leaves out capture through excited or hydrogen-like states, other vibrations, Auger capture and light, so a real one can be far larger. The carrier is taken to be in its band, though many oxides trap holes by themselves. A host's atom between the sites, with an empty site beside it, has sometimes just swung aside by about 1 Å, with its bonds whole. A small v is a vacancy.", "notes_with_values_in_HSE06_unless_they_name_another_method": ["In this host HSE06 traps a hole with no defect, about 0.11 eV from its band's edge. So a defect binds one only by as much as its level is deeper than that.", "Some of these results are doubtful; see the notes after them."], "band_gap_eV": {"HSE06": 5.72, "DD-r²SCAN": 6.58, "HISS": 6.58, "r²SCAN": 4.59}, "level_above_valence_band_eV": {"HSE06": 1.98, "DD-r²SCAN": 2.26, "HISS": 2.57, "r²SCAN": 0.97}, "distance_between_the_minima_u½Å": {"HSE06": 4.06, "DD-r²SCAN": 4.06, "HISS": 4.04, "r²SCAN": 4.14}, "longest_move_of_an_atom_Å": {"HSE06": 0.35, "DD-r²SCAN": 0.36, "HISS": 0.37, "r²SCAN": 0.34}, "part_of_each_relaxation_energy_from_ions_beyond_the_cell_eV": 0.28, "states": [{"charge": 1, "net_spin_μB": 0, "structure_in_HSE06": "One O lies between the sites, with 1 O at 1.45 Å and 3 Hf at 2.21 to 2.43 Å. One F lies between the sites, with 3 Hf at 2.11 to 2.68 Å, 7 O at 2.40 to 2.70 Å and 1 Si at 2.61 Å. One Si lies on a 7-fold site of Hf, with 4 O at 1.67 to 1.72 Å. A 3-fold site of O is empty, 1.69 Å from the O, 1.08 Å from the F and 2.28 Å from the Si.", "relaxation_is_a_rough_one_from_an_extended_curve_in": "r²SCAN", "relaxation_energy_eV": {"HSE06": 2.54, "DD-r²SCAN": 2.65, "HISS": 3.14, "r²SCAN": 1.88}, "phonon_energy_meV": {"HSE06": 56, "DD-r²SCAN": 57, "HISS": 62, "r²SCAN": 49}, "Huang_Rhys_factor": {"HSE06": 44.0, "DD-r²SCAN": 45.0, "HISS": 49.0, "r²SCAN": 36.0}}, {"charge": 0, "net_spin_μB": 1, "structure_in_HSE06": "One O lies between the sites, with 3 O at 2.07 to 2.59 Å, 3 Hf at 2.17 to 2.25 Å and 1 F at 2.42 Å. One F lies between the sites, with 3 Hf at 2.13 to 2.52 Å, 8 O at 2.37 to 2.75 Å and 1 Si at 2.65 Å. One Si lies on a 7-fold site of Hf, with 4 O at 1.66 to 1.71 Å. A 3-fold site of O is empty, 1.44 Å from the O, 1.22 Å from the F and 2.30 Å from the Si. Only an atom's twelve nearest neighbours are counted, and others may be as near as the last.", "relaxation_is_a_rough_one_from_an_extended_curve_in": "HSE06, DD-r²SCAN, HISS and r²SCAN", "relaxation_energy_eV": {"HSE06": 4.11, "DD-r²SCAN": 4.2, "HISS": 4.53, "r²SCAN": 3.66}, "phonon_energy_meV": {"HSE06": 36, "DD-r²SCAN": 36, "HISS": 36, "r²SCAN": 33}, "Huang_Rhys_factor": {"HSE06": 110.0, "DD-r²SCAN": 110.0, "HISS": 120.0, "r²SCAN": 110.0}}], "electron_capture": {"reaction": "Si_Hf–F_i(+1) + e⁻ → Si_Hf–F_i(0)", "centre": "attractive", "energy_released_eV": {"HSE06": 3.74, "DD-r²SCAN": 4.32, "HISS": 4.01, "r²SCAN": 3.61}, "barrier_rests_on_an_extended_curve_in": "HSE06, DD-r²SCAN, HISS and r²SCAN", "barrier_on_the_curves_eV": {"HSE06": 0.01, "DD-r²SCAN": "0.0 to 0.1, by where the extension begins", "HISS": 0.02, "r²SCAN": "0.0 to 0.1, by where the extension begins"}, "Marcus's_barrier_eV": {"HSE06": 0.01, "DD-r²SCAN": 0.06, "HISS": 0.0, "r²SCAN": 0.06}, "no_cross_section": "No usable electron–phonon coupling was obtained."}, "hole_capture": {"reaction": "Si_Hf–F_i(0) + h⁺ → Si_Hf–F_i(+1)", "centre": "neutral", "energy_released_eV": {"HSE06": 1.98, "DD-r²SCAN": 2.26, "HISS": 2.57, "r²SCAN": 0.97}, "barrier_on_the_curves_eV": {"HSE06": 0.08, "DD-r²SCAN": 0.04, "HISS": 0.05}, "Marcus's_barrier_eV": {"HSE06": 0.14, "DD-r²SCAN": 0.1, "HISS": 0.1, "r²SCAN": 0.29}, "no_cross_section": "No usable electron–phonon coupling was obtained."}, "agreement_between_methods": {"the_level_lies": {"in the gap's lower half": "HSE06, DD-r²SCAN, HISS and r²SCAN"}, "the_lower_barrier_on_the_curves_is": {"the electron's": "HSE06", "neither, within 0.05 eV or both too high": "HISS"}, "the_electron's_capture_is": {"not inverted": "HSE06, HISS and r²SCAN", "inverted": "DD-r²SCAN"}, "the_hole's_capture_is": {"not inverted": "HSE06, DD-r²SCAN, HISS and r²SCAN"}, "range_of_λ_among_the_hybrids_as_percent_of_its_mean": 15}, "atoms_in_HSE06": {"orbital_that_takes_the_carrier": "By Löwdin's projections at x = 0.5 and one k-point, which can make like atoms differ, it has 46% on O1 (mostly p) and 39% on O2 (mostly p), and 1% on the half of the atoms that is furthest from the defect.", "bonds_and_near_distances_that_change_most_Å_from_+1_to_0": ["O1–O2 1.450 → 2.072", "Hf1–O1 2.426 → 2.202", "Hf4–F1 2.682 → 2.518", "O11–Hf3 2.165 → 2.314", "Hf5–O2 2.181 → 2.084", "Hf3–O2 2.166 → 2.085"], "columns": "atom | place at x = 0, in Å from the defect's middle | move to x = 1, in Å | moments at x = 0 and 1, in μB | Bader charges likewise", "nearest_atoms": ["F1 | 0.67 -0.85 -0.12 | 0.03 -0.12 -0.09 | 0.00 0.00 | -0.81 -0.81", "Si1 | -0.53 0.60 -1.92 | -0.02 0.00 -0.01 | 0.00 0.00 | 3.28 3.28", "O1 | -0.20 0.26 1.84 | -0.06 0.15 -0.31 | 0.00 0.56 | -0.69 -0.98", "O2 | -0.27 -0.85 2.78 | -0.15 -0.24 0.17 | 0.00 0.35 | -0.77 -1.14", "O3 | 0.71 1.50 -1.25 | -0.02 -0.02 0.01 | 0.00 0.00 | -1.54 -1.54", "O4 | 0.39 -0.63 -2.58 | -0.01 0.01 -0.03 | 0.00 0.00 | -1.53 -1.53", "O5 | -1.29 1.74 -2.93 | 0.00 0.01 -0.01 | 0.00 0.00 | -1.56 -1.56", "O6 | -1.67 -0.21 -0.92 | -0.02 -0.01 -0.04 | 0.00 0.00 | -1.56 -1.57", "Hf1 | 1.71 0.98 0.53 | -0.07 -0.02 0.02 | 0.00 0.01 | 2.81 2.81", "Hf2 | -1.05 -1.58 0.86 | 0.05 0.04 0.07 | 0.00 0.00 | 2.79 2.79", "Hf3 | -1.55 0.74 3.52 | 0.10 -0.08 -0.10 | 0.00 0.00 | 2.77 2.78", "O7 | 2.96 -0.47 -0.76 | 0.00 0.01 0.01 | 0.00 0.00 | -1.39 -1.39", "O8 | 0.55 -2.80 1.36 | 0.00 -0.02 0.00 | 0.00 0.00 | -1.35 -1.34", "O9 | -1.94 -0.62 -3.57 | 0.00 0.01 -0.01 | 0.00 0.00 | -1.37 -1.37", "O10 | 0.59 2.56 1.20 | 0.07 0.12 -0.04 | 0.00 0.03 | -1.34 -1.33", "Hf4 | 2.14 -1.90 -2.10 | -0.03 0.01 0.02 | 0.00 0.00 | 2.81 2.81", "Hf5 | 1.50 -2.07 3.12 | -0.08 0.02 0.02 | 0.00 0.01 | 2.75 2.76", "O11 | -2.63 2.18 4.72 | 0.01 0.01 -0.02 | 0.00 0.00 | -1.40 -1.40"]}, "curves_in_HSE06": {"columns": "x | Q in u½Å | the cell's energy in eV above its own minimum, of Si_Hf–F_i(+1) | of Si_Hf–F_i(0). Brackets mark a point that the curve leaves out, as one charge's electrons are changing their state there or before it, and a dash one that wasn't obtained.", "points": ["-0.51 | -2.05 | 2.661 | –", "-0.40 | -1.62 | 1.448 | –", "-0.28 | -1.14 | 0.632 | –", "-0.18 | -0.75 | 0.244 | (3.990)", "0.00 | 0.00 | 0.000 | (3.618)", "0.25 | 1.02 | 0.290 | 2.014", "0.50 | 2.03 | 0.918 | 0.784", "0.75 | 3.05 | 1.624 | 0.172", "1.00 | 4.06 | 2.255 | 0.000", "1.22 | 4.95 | (2.697) | 0.108", "1.53 | 6.20 | (3.197) | 0.558", "1.86 | 7.57 | (3.754) | 1.350", "2.27 | 9.21 | – | 2.496"]}, "host_crystal": {"primitive_cell_Å": ["5.1136 0.0000 -0.0068", "0.0000 5.1816 0.0000", "-0.8647 0.0000 5.2237"], "supercell_matrix": [[-1, 2, -1], [1, 2, 1], [2, -1, -1]], "nearest_image_Å": 12.4, "means_over_directions_in_r²SCAN": {"optical_permittivity": 4.55, "static_permittivity": 17.6, "mean_longitudinal_optical_phonon_meV": 83}, "masses_of_one_band_and_valley_in_HSE06": {"electron": {"density_of_states": 1.6, "harmonic_mean": 1.3}, "hole": {"density_of_states": 3.1, "harmonic_mean": 2.7}}}, "notes_on_the_results": {"notes_with_values_in_HSE06_unless_they_name_another_method": ["The search for starts, in HSE06 or r²SCAN, met a state well under its own lowest Si_Hf–F_i(+1), at this charge or another, in which the host had rearranged further or another defect had formed. That state wasn't taken as a start.", "In r²SCAN the search's lowest Si_Hf–F_i(+1) had a net spin of 2 μB, but that method's values here are at HSE06's spin.", "At the other charge's structure Si_Hf–F_i(+1) has a lower electronic state than the one whose values are given: by 0.25 eV in HSE06 (net spin 2 μB), 0.32 eV in DD-r²SCAN (net spin 0 μB) and 0.44 eV in HISS (net spin 0 μB).", "Si_Hf–F_i(0) is never the lowest charge (a negative U), by at least 0.31 eV: +1 and -1 are equal at 1.66 eV from the valence band's edge.", "The search for starts, in HSE06 or r²SCAN, met a state well under its own lowest Si_Hf–F_i(0), at this charge or another, in which the host had rearranged further or another defect had formed. That state wasn't taken as a start."]}, "run_times": ["HSE06 relaxation and search for lower electronic states in our DFT code, 3 runs (145 atoms): 32 to 39 s each on one H100.", "HSE06 in our DFT code: both charges' relaxations, the points of both curves, and the searches for lower electronic states (145 atoms): 294 s on one H100.", "HSE06 relaxation of the perfect supercell, and band edges in the primitive cell, in our DFT code (144 atoms): 19 s on one H200.", "HSE06 electron–phonon couplings with the band edges in our DFT code (145 atoms): 77 s on one H100.", "DD-r²SCAN in our DFT code: both charges' relaxations, the points of both curves, and the searches for lower electronic states (145 atoms): 440 s on one H100.", "DD-r²SCAN relaxation of the perfect supercell, and band edges in the primitive cell, in our DFT code (144 atoms): 26 s on one H200.", "HISS in our DFT code: both charges' relaxations, the points of both curves, and the searches for lower electronic states (145 atoms): 342 s on one H100.", "HISS relaxation of the perfect supercell, and band edges in the primitive cell, in our DFT code (144 atoms): 49 s on one H200.", "r²SCAN in our DFT code: both charges' relaxations, the points of both curves, and the searches for lower electronic states (145 atoms): 1,252 s on 32 vCPUs (Intel Xeon 6975P-C).", "r²SCAN relaxation of the perfect supercell, and band edges in the primitive cell, in our DFT code (144 atoms): 21 s on 32 vCPUs (AMD EPYC)."]}